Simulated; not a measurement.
{"formula": "LiH", "space_group": "Fm-3m", "property": "relaxed structure and ground state", "method": {"name": "PBE+D3", "program": "dft", "in_general": "The crystal is relaxed with density functional theory in a plane-wave PAW code, using PBE+D3, with spin. That is PBE, a GGA functional, with the D3(BJ) correction for dispersion forces. DFT starts from a learned potential's guess (PET-MAD or PET-OMat) where that lies near the starting structure, and from the starting structure too where the guess goes far. A few collinear magnetic orders are tried wherever a moment survives, and the relaxation keeps the starting symmetry unless such an order lowers it. All this is at 0 K, for perfectly ordered crystals, without zero-point energy, spin–orbit coupling or a Hubbard U."}, "values": {"volume_Å3_per_atom": 7.29, "density_g_per_cm3": 0.91, "formation_energy_eV_per_atom": -0.502, "band_gap_eV": 2.9, "least_direct_gap_eV": 2.9, "magnetic_order": "none"}, "structure": {"cell": {"a": 3.878}, "sites": [["Li", "4a", 0, 0, 0], ["H", "4b", 0.5, 0.5, 0.5]], "relaxed_in": "PBE+D3", "starting_structure": "a measured one, of the deuterated compound, from the Crystallography Open Database", "before_relaxation": {"space_group": "Fm-3m", "cell": {"a": 4.074}, "sites": [["Li", "4a", 0, 0, 0], ["H", "4b", 0.5, 0.5, 0.5]]}}, "measured": ["Measured at an unlisted temperature: a = 4.074 Å (Wu et al., Acta Crystallographica B, 2007; COD 2102764). That crystal had deuterium in place of hydrogen. The relaxed volume is 13.8% smaller."], "notes_on_the_results": {"notes": ["Relaxed LiH: space group Fm-3m, 2 atoms in the primitive cell, 7.29 Å³ per atom, 0.91 g/cm³", "Neighbours: Li has 6 H at 1.94 Å [LiH₆ octahedron]. H has 6 Li at 1.94 Å. The shortest Li–Li distance is 2.74 Å.", "Formation energy: −0.502 eV per atom, from bcc Li (space group Im-3m) and H₂ molecules.", "Magnetism: no moments survive from a start with parallel spins.", "Band gap (PBE+D3): 2.90 eV, direct, at X."]}, "run_times": {"this_calculation": ["PBE+D3 single point, 2 runs (2 atoms): 1 s (14×14×14 k-mesh) and 2 s (8×8×8 k-mesh, spin-polarised) on 4 vCPUs (Intel Xeon).", "PBE+D3 relaxation (2 atoms, 8×8×8 k-mesh, 5 steps): 1 s on 4 vCPUs (Intel Xeon).", "PBE+D3 single point with band energies, 2 runs (2 atoms, 9×9×9 k-mesh): 1 s (bands at 132 k-points) and 1 s (bands at 12 k-points) on 4 vCPUs (Intel Xeon).", "s-dftd3, D3 dispersion energies at several volumes (2 atoms): 1 s on 4 vCPUs (AMD EPYC).", "Together these used 28 vCPU-seconds."]}}